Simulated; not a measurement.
{"formula": "La3BO3N2", "space_group": "Pnma", "property": "a calculation that gave no result", "of": {"calculation": "the study of a defect", "settings": {"put": "Eu", "on": "La", "light": true}}, "method": {"name": "the study of a defect, for the crystal as relaxed in r²SCAN", "program": "VASP 6.6.1"}, "notes": ["The remaining notes are on the crystal's structure and ground state.", "The gap in r²SCAN is typically 20 to 30% too narrow, by our tests."], "structure": {"cell": {"a": 12.721, "b": 3.706, "c": 11.029}, "sites": [["La", "4c", 0.1146, 0.25, 0.1101], ["La", "4c", 0.1275, 0.25, 0.7253], ["La", "4c", 0.3844, 0.25, 0.9172], ["B", "4c", 0.2902, 0.25, 0.4181], ["O", "4c", 0.4032, 0.25, 0.4211], ["O", "4c", 0.4464, 0.25, 0.7102], ["O", "4c", 0.4668, 0.25, 0.1102], ["N", "4c", 0.2329, 0.25, 0.5319], ["N", "4c", 0.2384, 0.25, 0.3002]], "relaxed_in": "r²SCAN", "starting_structure": "a calculated one from the Materials Project"}, "ground_state": {"method": "r²SCAN", "program": "our DFT code", "energy_above_hull_meV_per_atom": 7, "magnetic_order": "none"}, "notes_on_the_results": {"notes": ["It was stopped before it finished."]}, "run_times": {"this_calculation": ["Our DFT code, r²SCAN single point (36 atoms, 20 k-points): 28 s on 4 vCPUs (AMD EPYC).", "Our DFT code, r²SCAN DFPT Γ-point phonons, permittivity and Born charges with their ground state (36 atoms, 60 k-points, further k-points of its own for the field's response): 5.7 min on 16 vCPUs (AMD EPYC).", "Our DFT code, HSE06 single point (36 atoms, 32 k-points): 4.6 min on 32 vCPUs (AMD EPYC).", "Our DFT code, r²SCAN single point with band energies (36 atoms, 48 k-points, bands at 4 k-points): 15 s on 16 vCPUs (AMD EPYC).", "pydefect, finite-size charge corrections, 14 runs: 2 to 4 s each on 4 vCPUs, summing to 36 s."]}}